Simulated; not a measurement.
{"property": "capture of carriers at a defect's level", "host": "wurtzite GaN", "formula": "GaN", "space_group": "P6_3mc", "defect": "Sn on a site of Ga next to an interstitial N", "symbol": "Sn_Ga–N_i", "level": "(+2/+1)", "series": ["Capture at the levels of Sn_Ga–N_i in wurtzite GaN", "Capture at the (+2/+1) level of Sn_Ga in wurtzite GaN, alone and with a neighbouring defect", "Capture at the (+2/+1) level of N_i in wurtzite GaN, alone and with a neighbouring defect"], "method": "Every value is calculated by DFT, and not measured, in our plane-wave PAW DFT code. Each is under its method's name: the screened hybrid HSE06; DD-r²SCAN, which is r²SCAN with a share of 1/ε∞ = 0.184 of unscreened exact exchange; the middle-range hybrid HISS; or plain r²SCAN, whose gap is too narrow. The cell has 156 sites, on r²SCAN's lattice, with one mean-value k-point and smooth cutoffs centred on 480 eV (HSE06 and HISS) and 510 eV (DD-r²SCAN and r²SCAN). Each charge's start came from a search of many sites, shapes and spins in r²SCAN and HSE06, on an earlier build, or from further HSE06 relaxations that bettered it. HSE06 relaxed those starts. To find two states that a downhill path joins, one charge's structure is then given the other charge and relaxed. Each method relaxed both states at those spins, and followed each along the line through the minima, with closed shells kept unpolarised. Lower electronic states were searched for at both minima's structures, and not at the other points. The points take a looser SCF tolerance than the default, which moved a test's energy by under 0.2 meV. Where the carrier leaves its orbital on the defect, the difference of the two curves is extended as a straight line. Levels have Kumagai and Oba's correction (Phys. Rev. B 89, 195205), and count from that method's own band edges. The ions beyond the cell are added, as a second vibration that a point charge displaces, to the relaxation energies, Huang–Rhys factors, light, barriers and cross-sections. Cross-sections follow Alkauskas, Yan and Van de Walle (Phys. Rev. B 90, 075202), on each method's anharmonic curves. All take HSE06's electron–phonon coupling with the bands within 26 meV of the edge, uncorrected for the cell's charge, and a point charge's Sommerfeld factor at HSE06's harmonic mean mass. That analysis is by our own code. There is no spin–orbit coupling, dispersion term, vibrational entropy or narrowing of the gap by vibrations.", "lab_check": {"result": "This kind missed most of the marks that were set before it was compared with measurements. Only its levels passed. The figures are HSE06's, mostly for Si, Ge and GaN, and no gate oxide or silicon nitride was checked.", "levels": "Passed in HSE06 and DD-r²SCAN, and missed in the other two. 55 of 57 were found, and missed by 0.13 eV on average (10% of the gap), and by up to 0.67. DD-r²SCAN's missed by 0.13, HISS's by 0.18 and r²SCAN's by 0.28. Differences within a host missed by 0.14 eV, which is 90% of their mean size, though those over 0.2 eV had the right sign in 93% of pairs. The only three in oxides (Ga₂O₃ and ZnO) were all about 0.4 eV too shallow (34 to 71% of their depth). HSE06's gaps of GaN and AlN are 8% too narrow, and the other hybrids' 5 to 16% too wide. Oxides' gaps may be further off.", "relaxation_energies": "Missed. 20 were too large by 0.17 eV on average (53% of the measured mean), as an offset and not a factor, and the other hybrids' were larger still. In GaN about 0.07 eV of that comes from how the measured ones are defined. Changes within a host were good to 28%, and those over 0.1 eV had the right sign in 96% of pairs. Ten phonon energies were 37% too low, largely as they leave out the ions beyond the cell.", "light": "Missed. All 16 energies were too low, by 0.45 eV on average (17%; DD-r²SCAN's missed by 12% and HISS's by 11%) and by up to 1.3 in ZnO, though changes over 0.2 eV within a host all had the right sign. Ten widths in GaN were within 11% on average, but their order was unreliable.", "cross_sections": "Missed badly. 30 of 44 got a value. The 16 that release under three times their relaxation energy were off by a median factor of 10, and by up to 10⁵. The other 14 were off by a median factor of about 6,000, and by up to 10¹⁰ or more, nearly all too low, as were all 7 at attractive centres.", "barriers": "Missed. The cross-sections' own had a value for only 11, which missed by 0.02 eV on average, or as much as their size. Of the 16 classical barriers on the curves, 8 were under 0.1 eV, and the rest were 0.12 to 2.3 eV. So a high barrier or a small cross-section here doesn't show that the real capture is slow."}, "known_error": "A random sample, of 69 levels of 25 defects, was repeated in HSE06 in a cell about twice as large, at one k-point. In gaps over 2 eV the levels moved by 0.3% of the gap on average, the relaxation energies by 1.5% of their mean and the barriers by 5% of theirs. In narrower gaps those were 1.3%, 7% and 27%, the last mostly in a few cases. Cross-sections typically moved under twofold, but at worst by over 10⁵ (in Ge). By the later, fuller set of those repeats, about one in nine distances between the minima, and one in seven Huang–Rhys factors, moved by 10% or more. Searching 26 crossings in all coordinates changed their barriers by about 20% of their mean, and lowered 5 by over 0.1 eV. In a small cell, VASP's HSE06 repeated 172 sums of the two relaxation energies to 0.3% of their mean in the wider gaps, and to 0.5% in the narrower. In one more it ended in another electronic state, and was 55% higher. A barrier that rests on an extended curve is rough. Searching 61 defects again, with three times the random moves, found a lower state at 7 of their 183 stable charges (4%).", "definitions": "Q is the mass-weighted distance along the straight line from the higher charge's minimum (x = 0) to the lower's (x = 1). A charge's relaxation energy is its energy at the other's structure above its own minimum. Its phonon energy is from the cell's curvature along Q about that minimum, and its Huang–Rhys factor counts the phonons in its relaxation. A barrier on the curves is the least classical energy at which the two states meet, with the carrier at its band's edge. Tunnelling or a crossing off the line can make a real activation energy far lower, and a repulsive centre's field adds to it. Marcus's is (released − λ)²/4λ, for the mean relaxation energy λ, where the two are within twofold. A capture is inverted if it releases more than the final charge's relaxation energy. Light's energies are vertical ones, between the level and that band's edge. They're given where they lie in the gap and both charges keep the carrier on the defect, and don't show that it glows. A width is at half height, for a Gaussian. It takes one vibration along the line for all those in the cell, and so is narrower than they would give wherever soft and stiff ones both take part. A cross-section is for direct capture by many phonons alone, into one final structure, and is the coefficient over √(3kT/m), with the density-of-states mass. It leaves out capture through excited or hydrogen-like states, other vibrations, Auger capture and light, so a real one can be far larger. The carrier is taken to be in its band, though many oxides trap holes by themselves. A host's atom between the sites, with an empty site beside it, has sometimes just swung aside by about 1 Å, with its bonds whole. A small v is a vacancy.", "notes_with_values_in_HSE06_unless_they_name_another_method": ["Some of these results are doubtful; see the notes after them."], "band_gap_eV": {"HSE06": 3.21, "DD-r²SCAN": 3.69, "HISS": 4.06, "r²SCAN": 2.36}, "level_above_valence_band_eV": {"HSE06": 1.06, "DD-r²SCAN": 1.32, "HISS": 1.44, "r²SCAN": 0.54}, "distance_between_the_minima_u½Å": {"HSE06": 2.87, "DD-r²SCAN": 2.9, "HISS": 2.91, "r²SCAN": 2.77}, "longest_move_of_an_atom_Å": {"HSE06": 0.28, "DD-r²SCAN": 0.29, "HISS": 0.29, "r²SCAN": 0.27}, "part_of_each_relaxation_energy_from_ions_beyond_the_cell_eV": 0.14, "states": [{"charge": 2, "net_spin_μB": 2, "structure_in_HSE06": "One Sn lies on a 4-fold site of Ga, with 4 N at 2.04 to 2.05 Å. One N lies 0.66 Å from a 4-fold site of N, with 1 N at 1.26 Å and 2 Ga at 1.98 Å. Those two atoms are 2.77 Å apart. Of the host's other atoms, these have drawn apart: Ga–N from 1.95 to 2.69 Å and N–Ga from 1.95 to 2.68 Å.", "relaxation_energy_eV": {"HSE06": 1.0, "DD-r²SCAN": 1.04, "HISS": 1.14, "r²SCAN": 0.86}, "phonon_energy_meV": {"HSE06": 29, "DD-r²SCAN": 29, "HISS": 30, "r²SCAN": 28}, "Huang_Rhys_factor": {"HSE06": 31.0, "DD-r²SCAN": 32.0, "HISS": 34.0, "r²SCAN": 27.0}}, {"charge": 1, "net_spin_μB": 1, "structure_in_HSE06": "One Sn lies on a 4-fold site of Ga, with 5 N at 2.06 to 2.32 Å. One N lies 0.82 Å from a 4-fold site of N, with 1 N at 1.34 Å, 2 Ga at 1.93 Å and 1 Sn at 2.32 Å. Those two atoms are 2.32 Å apart. Of the host's other atoms, these have drawn apart: Ga–N from 1.95 to 2.63 Å and N–Ga from 1.95 to 2.63 Å.", "relaxation_energy_eV": {"HSE06": 1.07, "DD-r²SCAN": 1.1, "HISS": 1.15, "r²SCAN": 0.98}, "phonon_energy_meV": {"HSE06": 35, "DD-r²SCAN": 35, "HISS": 36, "r²SCAN": 34}, "Huang_Rhys_factor": {"HSE06": 28.0, "DD-r²SCAN": 29.0, "HISS": 30.0, "r²SCAN": 26.0}}], "electron_capture": {"reaction": "Sn_Ga–N_i(+2) + e⁻ → Sn_Ga–N_i(+1)", "centre": "attractive", "energy_released_eV": {"HSE06": 2.15, "DD-r²SCAN": 2.37, "HISS": 2.62, "r²SCAN": 1.82}, "barrier_rests_on_an_extended_curve_in": "r²SCAN", "Marcus's_barrier_eV": {"HSE06": 0.3, "DD-r²SCAN": 0.4, "HISS": 0.47, "r²SCAN": 0.22}, "emitted_light_eV": {"HSE06": 1.08, "DD-r²SCAN": 1.27, "HISS": 1.47, "r²SCAN": 0.85}, "its_width_at_0_K_eV": {"HSE06": 0.45, "DD-r²SCAN": 0.46, "HISS": 0.47, "r²SCAN": 0.44}, "absorbed_light_that_frees_the_carrier_eV": {"HSE06": 3.15, "DD-r²SCAN": 3.41, "HISS": 3.77}, "doubts_on_the_cross_section": "An attractive centre often captures much faster through its hydrogen-like states.", "direct_multiphonon_cross_section_at_300_K_cm²": {"HSE06": 1.4e-18, "DD-r²SCAN": 7.3e-20, "HISS": 3.9e-21, "r²SCAN": 2.3e-17}, "its_range_among_the_hybrids_in_decades": 2.6, "in_HSE06": {"coupling_eV_per_u½Å": 0.006, "coupling_taken_at": "Sn_Ga–N_i(+1)", "Sommerfeld_factor_at_300_K": 15.0, "coefficient_at_300_K_cm³_per_s": 3.6e-11, "cross_section_cm²": {"150 K": 3.5e-19, "450 K": 5e-18}, "its_activation_energy_near_300_K_eV": 0.08}}, "hole_capture": {"reaction": "Sn_Ga–N_i(+1) + h⁺ → Sn_Ga–N_i(+2)", "centre": "repulsive", "energy_released_eV": {"HSE06": 1.06, "DD-r²SCAN": 1.32, "HISS": 1.44, "r²SCAN": 0.54}, "barrier_on_the_curves_eV": {"HSE06": 0.0, "DD-r²SCAN": 0.02, "HISS": 0.02, "r²SCAN": 0.04}, "Marcus's_barrier_eV": {"HSE06": 0.0, "DD-r²SCAN": 0.02, "HISS": 0.02, "r²SCAN": 0.04}, "emitted_light_eV": {"HSE06": 0.06, "DD-r²SCAN": 0.28, "HISS": 0.29}, "absorbed_light_that_frees_the_carrier_eV": {"HSE06": 2.13, "DD-r²SCAN": 2.42, "HISS": 2.59, "r²SCAN": 1.52}, "doubts_on_the_cross_section": "The coupling along the line is very weak, as it is where symmetry forbids it, so other vibrations, or a band just past the edge, may carry the capture.", "direct_multiphonon_cross_section_at_300_K_cm²": {"HSE06": 2e-18, "DD-r²SCAN": 1.1e-18, "HISS": 1.1e-18, "r²SCAN": 4.7e-19}, "its_range_among_the_hybrids_in_decades": 0.3, "in_HSE06": {"coupling_eV_per_u½Å": 0.0038, "coupling_taken_at": "Sn_Ga–N_i(+2)", "Sommerfeld_factor_at_300_K": 0.0056, "coefficient_at_300_K_cm³_per_s": 2e-11, "cross_section_cm²": {"150 K": 4.8e-19, "450 K": 3.5e-18}, "its_activation_energy_near_300_K_eV": 0.04}}, "agreement_between_methods": {"the_level_lies": {"in the gap's lower half": "HSE06, DD-r²SCAN, HISS and r²SCAN"}, "the_lower_barrier_on_the_curves_is": {"the hole's": "HSE06, DD-r²SCAN, HISS and r²SCAN"}, "the_electron's_capture_is": {"inverted": "HSE06, DD-r²SCAN, HISS and r²SCAN"}, "the_hole's_capture_is": {"inverted": "HSE06, DD-r²SCAN and HISS", "not inverted": "r²SCAN"}, "range_of_λ_among_the_hybrids_as_percent_of_its_mean": 11}, "atoms_in_HSE06": {"orbital_that_takes_the_carrier": "By Löwdin's projections at x = 0.5 and one k-point, which can make like atoms differ, it has 44% on N1 (mostly p) and 20% on N2 (mostly p), and 2% on the half of the atoms that is furthest from the defect.", "bonds_and_near_distances_that_change_most_Å_from_+2_to_+1": ["Sn1–N1 2.766 → 2.319", "N2–N1 1.256 → 1.342", "N6–Sn1 2.054 → 2.139", "N2–Ga3 1.966 → 1.892", "Ga4–N2 1.985 → 1.925", "Ga1–N1 1.978 → 1.931"], "columns": "atom | place at x = 0, in Å from the defect's middle | move to x = 1, in Å | moments at x = 0 and 1, in μB | Bader charges likewise", "nearest_atoms": ["Sn1 | -0.20 -0.12 1.36 | 0.00 0.00 -0.17 | 0.02 0.00 | 2.10 2.13", "N1 | 0.20 0.12 -1.36 | -0.07 -0.04 0.27 | 0.68 0.20 | -0.72 -1.03", "N2 | -0.65 -0.37 -2.15 | -0.02 -0.01 0.09 | 0.75 0.54 | -0.65 -0.80", "Ga1 | 1.69 -1.16 -1.08 | -0.03 0.05 0.00 | 0.06 0.04 | 1.70 1.70", "Ga2 | -0.16 2.04 -1.07 | 0.03 -0.05 0.00 | 0.06 0.04 | 1.70 1.70", "N3 | -0.21 1.86 0.84 | 0.01 0.06 0.02 | 0.03 0.02 | -1.65 -1.67", "N4 | 1.51 -1.11 0.84 | 0.06 -0.03 0.02 | 0.03 0.02 | -1.65 -1.67", "N5 | -1.89 -1.09 0.73 | -0.06 -0.03 0.00 | 0.00 0.00 | -1.66 -1.66", "N6 | -0.22 -0.13 3.42 | 0.00 0.00 -0.09 | 0.00 0.00 | -1.66 -1.67", "Ga3 | -2.13 -1.22 -1.18 | 0.00 0.00 -0.02 | 0.07 0.02 | 1.70 1.70", "Ga4 | -0.28 -0.16 -4.09 | 0.01 0.00 0.15 | 0.07 0.03 | 1.71 1.70"]}, "curves_in_HSE06": {"columns": "x | Q in u½Å | the cell's energy in eV above its own minimum, of Sn_Ga–N_i(+2) | of Sn_Ga–N_i(+1). Brackets mark a point that the curve leaves out, as one charge's electrons are changing their state there or before it, and a dash one that wasn't obtained.", "points": ["-1.89 | -5.43 | 2.583 | –", "-1.36 | -3.90 | 1.385 | (3.589)", "-0.87 | -2.50 | 0.588 | 2.724", "-0.41 | -1.18 | 0.134 | 1.690", "0.00 | 0.00 | 0.000 | 0.922", "0.25 | 0.72 | 0.052 | 0.547", "0.50 | 1.44 | 0.210 | 0.257", "0.75 | 2.15 | 0.477 | 0.068", "1.00 | 2.87 | 0.859 | 0.000", "1.36 | 3.91 | 1.625 | 0.175", "1.66 | 4.76 | (2.223) | 0.645", "1.93 | 5.54 | – | 1.457", "2.18 | 6.25 | – | 2.673"]}, "host_crystal": {"primitive_cell_Å": ["3.1839 0.0000 0.0000", "-1.5920 2.7574 0.0000", "0.0000 0.0000 5.1846"], "supercell_matrix": [[3, -1, 1], [-2, -3, 2], [1, -2, -2]], "nearest_image_Å": 12.6, "means_over_directions_in_r²SCAN": {"optical_permittivity": 5.43, "static_permittivity": 9.95, "mean_longitudinal_optical_phonon_meV": 91}, "masses_of_one_band_and_valley_in_HSE06": {"electron": {"density_of_states": 0.2, "harmonic_mean": 0.2}, "hole": {"density_of_states": 1.4, "harmonic_mean": 0.51}}}, "notes_on_the_results": {"notes_with_values_in_HSE06_unless_they_name_another_method": ["In the search for starts this pair at +2 lay above its separated parts at every Fermi level, so there it isn't bound, and would last only while they can't move."]}, "run_times": ["HSE06 relaxation and search for lower electronic states in our DFT code, 3 runs (157 atoms): 23 to 35 s each on one H100.", "HSE06 in our DFT code: both charges' relaxations, the points of both curves, and the searches for lower electronic states (157 atoms): 272 s on one H100.", "HSE06 relaxation of the perfect supercell, and band edges in the primitive cell, in our DFT code (156 atoms): 19 s on one H200.", "HSE06 electron–phonon couplings with the band edges in our DFT code (157 atoms): 158 s on one H100.", "DD-r²SCAN in our DFT code: both charges' relaxations, the points of both curves, and the searches for lower electronic states (157 atoms): 229 s on one H100.", "DD-r²SCAN relaxation of the perfect supercell, and band edges in the primitive cell, in our DFT code (156 atoms): 17 s on one H200.", "HISS in our DFT code: both charges' relaxations, the points of both curves, and the searches for lower electronic states (157 atoms): 379 s on one H100.", "HISS relaxation of the perfect supercell, and band edges in the primitive cell, in our DFT code (156 atoms): 28 s on one H200.", "r²SCAN in our DFT code: both charges' relaxations, the points of both curves, and the searches for lower electronic states (157 atoms): 1,452 s on 32 vCPUs (AMD EPYC 9755).", "r²SCAN relaxation of the perfect supercell, and band edges in the primitive cell, in our DFT code (156 atoms): 12 s on one H200."]}